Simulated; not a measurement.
{"formula": "RuAsP", "space_group": "Pmn2_1", "property": "point defect", "of": {"defect": "S on P's site"}, "method": {"name": "DD-RSH-CAM supercell at one k-point, with the atoms held where r²SCAN left them after a search in PBEsol, and corrected for its size", "program": "VASP 6.6.1, with our DFT code for the band gap and the permittivities, and pydefect 0.10.1 for the correction", "known_error": "Seventeen donors' levels were 0.19 eV from measured ones on average, but the six deeper than 0.1 eV were 0.4 off and the worst 1.7."}, "notes": ["Charges from +1 to −1 were calculated, in a supercell of 48 atoms whose images lie 10.0 Å apart. There, at one mean-value k-point, away from Γ, VASP relaxed eleven defect structures with PBEsol, and then, with r²SCAN, the best at each charge that the defect held. A relaxation stops, often at its first step in the second functional, once it is predicted to gain under 4 meV more in the first or 8 meV in the second, and that gain is counted. One that runs out of steps may have up to 50 meV left. The size correction (after Kumagai and Oba) uses a static permittivity of 28 to 34 by axis.", "VASP then ran DD-RSH-CAM on three of the defect's structures and on the perfect cell, with the atoms held. Those are the states that were stable in r²SCAN or might become so, and the hybrid hasn't tested any other charge. The valence-band top is the perfect cell's highest level, moved by r²SCAN's step from its k-point to the true top, and the gap of 0.8 eV is DD-RSH-CAM's by our DFT code. DD-RSH-CAM's share of exact exchange falls from 100% at short range to 5% at long range, which is the inverse of the crystal's electronic permittivity, and is half way between at 0.3 Å. Where a band edge is made of d levels whose shell isn't full, DD-RSH-CAM's gap can be far too wide: by 1 to 3 eV in the monoxides from MnO to NiO (Liu et al., 2020, J. Phys.: Condens. Matter 32, 015502). In our tests it is 0.7 eV too wide in TiO₂, whose shell is empty, and in LiCoO₂, whose cobalt has no moment, it is 6.5 eV where HSE06 gives 4.2.", "Only the nearest neighbours are listed, so longer bonds may be left out."], "caution": "Some of these results are doubtful; see the notes after them.", "structure": {"cell": {"a": 2.946, "b": 6.063, "c": 5.273}, "sites": [["Ru", "2a", 0, 0.236, 0], ["As", "2a", 0, 0.6229, 0.1542], ["P", "2a", 0, 0.8838, 0.8204]], "relaxed_in": "r²SCAN", "starting_structure": "a calculated one from the Open Quantum Materials Database"}, "values": {"host_band_gap_eV": 0.77, "stable_charges": [1, 0], "further_charges_may_be_stable": true, "transition_levels": [{"charges": "+1/0", "above_valence_band_eV": null, "below_conduction_band_eV": null}]}, "ground_state": {"method": "r²SCAN", "program": "our DFT code", "energy_above_hull_meV_per_atom": 6, "magnetic_order": "none"}, "notes_on_the_results": {"notes": ["As the Fermi level rises through the gap, the defect's charge goes from +1 to 0. (+1/0) isn't settled: at a charge of 0, not every starting structure settled in the search for a distortion that traps its electron. It isn't known whether the defect can turn negative.", "Counting from the valence-band top, the study from r²SCAN's energies, in HSE06's gap of 1.0 eV, has (+1/0) not settled.", "At a charge of +1, it has 3 Ru at 2.33 to 2.37 Å and 1 As at 2.40 Å, where P had 3 Ru at 2.35 Å and 1 As at 2.37 Å.", "At a charge of −1 the extra electrons spread widely from each of the search's usual starting structures that settled in PBEsol, whose conduction band lies too low. A DX centre isn't ruled out.", "These further numbers aren't settled. By DD-RSH-CAM's own states, at +1, 0 and −1, (+1/0) lies 0.21 eV inside the conduction band.", "The remaining notes are on the crystal's structure and ground state.", "In r²SCAN, a gap as narrow as this crystal's is often half the real one, or less."]}, "run_times": {"this_property": ["Our DFT code, r²SCAN DFPT permittivity and Born charges with their ground state (6 atoms, 240 k-points, further k-points of its own for the field's response): 27 s on 16 vCPUs (Intel Xeon).", "Our DFT code, RPA@r²SCAN dielectric matrix at one q-point with its ground state (6 atoms, 4 k-points, 845 empty bands, 150 eV screening cutoff): 19 s on 4 vCPUs (Intel Xeon).", "Our DFT code, DD-RSH-CAM single point (6 atoms, 225 k-points): 87 s on 16 vCPUs (Intel Xeon).", "Our DFT code, DD-RSH-CAM's screened stand-in single point with band energies (6 atoms, 225 k-points, bands at 7 k-points): 1.7 min on 16 vCPUs (Intel Xeon).", "Our DFT code, r²SCAN single point (6 atoms, 108 k-points): 7 s on 4 vCPUs (Intel Xeon).", "Our DFT code, HSE06 single point with band energies (6 atoms, 225 k-points, bands at 7 k-points): 1.9 min on 16 vCPUs (Intel Xeon).", "Our DFT code, r²SCAN single point with band energies (6 atoms, 250 k-points, bands at 4 k-points): 13 s on 4 vCPUs (Intel Xeon).", "Our DFT code, r²SCAN DFPT Γ-point phonons, permittivity and Born charges with their ground state (6 atoms, 240 k-points, further k-points of its own for the field's response): 24 s on 16 vCPUs (AMD EPYC).", "pydefect, finite-size charge corrections, 12 runs: 2 to 3 s each on 4 vCPUs (AMD EPYC), summing to 29 s.", "Its runs, timed or not, include those on the perfect crystal, and the semilocal search for the defect's structures."]}}